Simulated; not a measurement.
{"formula": "AlWO4", "space_group": "C2/m", "property": "Seebeck coefficient against doping and temperature", "of": {"carriers": "holes"}, "method": {"name": "Boltzmann equation at a constant relaxation time, on r²SCAN+U's bands with spin–orbit coupling", "program": "The DFT code and BoltzTraP2 26.3.1", "known_error": "In our only tests with gaps over 1 eV in r²SCAN, on three oxides and TiCoSb, whose gaps reach 2.2 eV, it fell short of all 14 measured coefficients, typically by a third."}, "notes": ["BoltzTraP2 interpolated the bands from 181 k-points that symmetry leaves distinct, and misses further points near the edges by about 1 meV.", "Each mass is that of one parabolic band with as many holes and the same conductivity or Seebeck coefficient.", "The values without an axis are for grains of all orientations side by side. In so low a symmetry the axes are the conductivity's principal ones, which are found anew at each doping and temperature.", "While one sign of carrier conducts, the coefficient depends on how the relaxation time changes with energy, and not on its length. The second set of values has scattering in proportion to the density of states, which in doped crystals missed measurements by more, nearly always falling short, and sometimes had the wrong sign.", "Doping only moves the Fermi level in the static crystal's bands, which is crude at 10²¹ per cm³. Phonon drag and polarons are left out, and whether the crystal can be so doped or so heated isn't calculated.", "The remaining notes are on the crystal's structure and ground state.", "In our tests on oxides, the gap in r²SCAN with a U missed measured ones by 0.5 eV on average, and was about as often too wide as too narrow."], "caution": "Some of these results are doubtful; see the notes after them.", "values": {"net_doping_per_cm3": [1e+18, 1e+19, 1e+20, 1e+21], "seebeck_coefficient_microvolt_per_K": {"300 K": [816, 618, 419, 218], "600 K": [835, 636, 438, 235], "900 K": [839, 641, 442, 239]}, "seebeck_coefficient_with_scattering_by_density_of_states_microvolt_per_K": {"300 K": [812, 614, 415, 215], "600 K": [844, 646, 448, 247], "900 K": [856, 659, 461, 260]}, "seebeck_coefficient_by_axis_microvolt_per_K": {"best conducting": {"300 K": [804, 605, 406, 205], "600 K": [829, 631, 432, 230], "900 K": [836, 638, 439, 237]}, "second": {"300 K": [829, 631, 432, 230], "600 K": [838, 639, 440, 237], "900 K": [838, 640, 441, 238]}, "third": {"300 K": [843, 644, 446, 246], "600 K": [860, 662, 463, 261], "900 K": [859, 661, 463, 260]}}, "conductivity_over_relaxation_time_1e18_per_ohm_m_s": {"300 K": [0.0028, 0.028, 0.28, 2.7], "600 K": [0.0019, 0.019, 0.19, 1.8], "900 K": [0.0014, 0.014, 0.14, 1.3]}, "conductivity_over_relaxation_time_by_axis_1e18_per_ohm_m_s": {"best conducting": {"300 K": [0.0045, 0.045, 0.45, 4.3], "600 K": [0.0029, 0.029, 0.29, 2.7], "900 K": [0.0021, 0.021, 0.21, 1.9]}, "second": {"300 K": [0.0034, 0.034, 0.34, 3.4], "600 K": [0.0025, 0.025, 0.25, 2.4], "900 K": [0.0018, 0.018, 0.18, 1.7]}, "third": {"300 K": [0.00049, 0.0049, 0.049, 0.49], "600 K": [0.00042, 0.0042, 0.042, 0.41], "900 K": [0.00034, 0.0034, 0.034, 0.33]}}, "fermi_level_below_the_valence_band_top_eV": {"300 K": [-0.2, -0.14, -0.08, -0.02], "600 K": [-0.44, -0.32, -0.2, -0.08], "900 K": [-0.68, -0.51, -0.33, -0.14]}, "conductivity_mass_in_electron_masses": {"300 K": [10, 10, 10, 10], "600 K": [15, 15, 15, 15], "900 K": [20, 20, 20, 21]}, "seebeck_mass_in_electron_masses": {"300 K": [12, 12, 12, 11], "600 K": [7.0, 7.0, 7.0, 6.5], "900 K": [4.8, 4.8, 4.8, 4.5]}, "highest_power_factor_over_relaxation_time_1e10_W_per_m_K2_s": {"300 K": 13, "600 K": 10, "900 K": 7.7}, "doping_at_that_power_factor_per_cm3": {"300 K": 1e+21, "600 K": 1e+21, "900 K": 1e+21}, "seebeck_coefficient_at_that_power_factor_microvolt_per_K": {"300 K": 218, "600 K": 235, "900 K": 239}, "gap_of_these_bands_eV": 2.04}, "structure": {"cell": {"a": 9.114, "b": 5.726, "c": 4.562, "beta": 92.34}, "sites": [["Al", "4i", 0.2393, 0, 0.5108], ["W", "4g", 0, 0.2721, 0], ["O", "4i", 0.0973, 0, 0.8007], ["O", "4i", 0.385, 0, 0.2221], ["O", "8j", 0.1506, 0.2544, 0.3027]], "relaxed_in": "r²SCAN+U (U = 3 eV on W)", "starting_structure": "a measured one from the Crystallography Open Database"}, "ground_state": {"method": "r²SCAN+U", "program": "dft", "energy_above_hull_meV_per_atom": 0, "magnetic_order": "none"}, "notes_on_the_results": {"notes": ["The holes are so heavy that they may hop rather than move in bands, which the calculation assumes.", "The bands have a gap of 2.04 eV, against a gap of 2.09 eV without spin–orbit coupling.", "Within 0.3 eV of their top, the valence bands have maxima at the zone-boundary point k = (0, 0, 0.5) (one valley). Here k is in the reciprocal axes of the conventional cell. Valleys with a barrier of under 15 meV between them count as one.", "The highest power factor is sought among the dopings of 10¹⁷ to 10²¹ per cm³ that give the coefficient the carriers' own sign, and leave the Fermi level within 0.5 eV of the gap. At 300, 600 and 900 K it is still rising at one of those limits.", "The remaining notes are on the crystal's structure and ground state.", "Two compounds that might be among its lowest competing phases, W₈O₂₁ (from the Materials Project, space group Pbam, with 116 atoms in its primitive cell) and W₂₅O₇₃ (from the Materials Project, space group P2/c, with 196 atoms in its primitive cell), went uncalculated, so the energy above the hull may be too low."]}, "run_times": {"this_property": ["r²SCAN+U+SOC single point with band energies, 2 runs (12 atoms, 80 k-points): 37 s (bands at 126 k-points) and 45 s (bands at 95 k-points) on 16 vCPUs.", "BoltzTraP2, band interpolation and Boltzmann transport (12 atoms, 4 bands, 181 irreducible k-points): 6 s on 4 vCPUs (AMD EPYC).", "BoltzTraP2, band interpolation and search for valleys (12 atoms, 4 bands, 181 irreducible k-points): 3 s on 4 vCPUs (AMD EPYC).", "Together these used 22 vCPU-minutes."]}}